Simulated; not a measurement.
{"formula": "CaY4Se5", "space_group": "R-3m", "property": "band gap", "method": {"name": "HSE06, without phonons or spin–orbit coupling", "program": "dft", "known_error": "In our tests HSE06 closed several narrow gaps, of up to 0.3 eV, and an optical one of 0.75 eV. A zero can also be false where the real crystal has a lower symmetry."}, "notes": ["The calculation keeps the crystal's symmetry, so it could miss a gap that needs orbitals or charges to order, or atoms to pair."], "structure": {"cell": {"a": 4.102, "c": 49.981}, "sites": [["Ca", "3a", 0, 0, 0], ["Y", "6c", 0, 0, 0.201], ["Y", "6c", 0, 0, 0.4028], ["Se", "3b", 0, 0, 0.5], ["Se", "6c", 0, 0, 0.1008], ["Se", "6c", 0, 0, 0.2988]], "relaxed_in": "r²SCAN", "starting_structure": "a guess, made by putting other elements into another crystal's structure, and relaxing or resizing it with learned potentials"}, "values": {"band_gap_eV": 0.0}, "ground_state": {"method": "r²SCAN", "program": "dft", "energy_above_hull_meV_per_atom": 1, "band_gap_eV": 0.0, "magnetic_order": "none"}, "run_times": {"this_property": ["HSE06 single point with band energies (10 atoms, 100 k-points, bands at 12 k-points): 48 s on 16 vCPUs (AMD EPYC)."]}}